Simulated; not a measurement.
{"molecule": "SiHBr2", "what": "The cross section and rate for the ionisation of dibromosilyl radical by electrons, with its polarisability, in the gas", "formula": "HBr2Si", "about": "Each species is calculated as one molecule in vacuum, in its lowest form found. Molecules are chosen to fill series, and some have never been made.", "series": ["The ions of MHBr2, in the gas", "The ions of SiBr2X, in the gas", "The ions of SiHX2, in the gas", "The ions of SiHₙBr2, in the gas", "The ions of SiH₃₋ₙBrₙ, in the gas", "The ions of SiHBrₙ, in the gas"], "method": {"structure": "The lowest form found of the neutral, a doublet, from starts that the learned potential OrbMol-v2 proposed. It was relaxed in ωB97X-D3(BJ), in PySCF.", "cross_section": "The binary-encounter-Bethe (BEB) model of Kim and Rudd (Phys. Rev. A 50, 3954), a formula with no fitted constant, on the binding and kinetic energies of Hartree–Fock orbitals from PySCF 2.15.1. Those are in def2-TZVP. The level with the largest share (93%) of the orbital that ωB97X-D3(BJ)'s ion lacks is moved to ωB97M-V's vertical ionisation energy, as is any that lies above that, and the others keep Hartree–Fock's energies, which are often too deep. The rates depend strongly on those levels, so they're rougher than the peak. It's the total over all the ions that a collision gives, but leaves out excitation followed by autoionisation. Orbitals of like energies are listed together. Atoms beyond Ne have that basis uncontracted, and SBKJC core potentials, after Huo and Kim (Chem. Phys. Lett. 319, 576). Ionisation from those cores is left out.", "on_G₀W₀'s_levels": "The same sum, on ωB97X-D3(BJ)'s orbitals in that basis, with their binding energies from PySCF's G₀W₀ (density-fitted, by analytic continuation), and with no level moved. Each estimates a band of the photoelectron spectrum, without spin–orbit coupling, though beyond about 20 eV a real band often breaks up into satellites. Levels that DFT puts deeper than 40 eV only keep DFT's energies, and are marked so. A level's make-up is Löwdin's, in the free atoms' orbitals. Each spin has levels of its own, which only roughly stand for the ion's multiplets.", "dipole_and_polarisability": "ωB97M-V without its VV10 term, in PySCF, with all electrons in x2c-TZVPPall and diffuse functions. The polarisability is the electronic part alone, from the dipole in small static fields."}, "checks_against_measurements": ["On 13 measured peak cross sections of main-group molecules (etchants, CO2 and halides of Si, Ga, Ge and Sn), BEB on Hartree–Fock's levels is off by a mean of 1.54 Å² (20.6%), and it misses the limits that were set beforehand (20% in values, 50% in their differences, and 85% of those with the right sign). Its mean signed error is -9.8%, and its largest is 3.71 Å². Its differences between related molecules are 38% off, and 10 of the 11 that are clearly not zero have the right sign. On those 13, BEB on G₀W₀'s levels is off by 22.7%, and misses the limits too. On 7 more (alcohols, oxides of nitrogen and C2H2), which are too few to judge, the two are off by 12.5% and 20.6%, or 16.1% and 19.5% with a rough value for SiMe4.", "The rates, and the cross sections away from the peak, aren't checked.", "On 240 measured photoelectron bands up to 20 eV, of 50 small closed-shell molecules with no metal (matched in order), G₀W₀ is off by a mean of 0.24 eV (1.6%) and at most 1.0 eV, which passes the limit of 3% that was set beforehand. On 58 measured first bands of closed shells, many with heavy atoms, G₀W₀ is off by a mean of 0.15 eV (1.3%) and at most 0.5 eV, which passes the limit of 3% that was set beforehand. Radicals' aren't checked.", "On 16 measured polarisabilities (of hydrides, halides, three metallocenes and OsO4), ωB97M-V is off by a mean of 0.31 Å³ (3.6%), which passes the limit of 6% that was set beforehand, as do its trends. It had no case like this one, so this counts as unchecked."], "vertical_ionisation_energy_eV": {"ωB97M-V": 8.59, "PBE0-D3(BJ)": 8.7, "r²SCAN-D4": 8.69, "B2GP-PLYP-D3(BJ)": 8.62, "CCSD(T)": 8.62}, "Hartree–Fock_orbitals_[binding_eV,kinetic_eV,electrons]": [[9.6, 17.0, 1, "moved to the ionisation energy"], [11.5, 18.9, 2], [11.7, 18.1, 2], [12.0, 18.1, 2], [12.4, 16.2, 1], [13.1, 15.0, 1], [13.7, 17.9, 1], [14.1, 17.9, 1], [14.2, 15.4, 1], [14.7, 15.2, 1], [18.3, 12.2, 1], [19.4, 11.5, 1], [28.3, 13.5, 2], [29.0, 11.9, 2]], "BEB_cross_section_Å²": {"10 eV": 0.194, "12 eV": 0.56, "15 eV": 2.31, "20 eV": 5.3, "30 eV": 8.86, "50 eV": 11.2, "70 eV": 11.3, "100 eV": 10.5, "200 eV": 7.76, "500 eV": 4.31, "1000 eV": 2.55}, "its_peak": {"eV": 60, "Å²": 11.3}, "BEB_rate_coefficient_for_Maxwellian_electrons_m³_per_s": {"kT = 2 eV": {"value": 4e-16, "with_the_methods'_highest_and_lowest_ionisation_energies": [3.9e-16, 4e-16]}, "kT = 3 eV": {"value": 3.1e-15, "with_the_methods'_highest_and_lowest_ionisation_energies": [3e-15, 3.1e-15]}, "kT = 5 eV": {"value": 1.9e-14, "with_the_methods'_highest_and_lowest_ionisation_energies": [1.9e-14, 1.9e-14]}, "kT = 10 eV": {"value": 9.1e-14, "with_the_methods'_highest_and_lowest_ionisation_energies": [9e-14, 9.1e-14]}}, "on_G₀W₀'s_levels": {"G₀W₀_levels_[binding_eV,kinetic_eV,electrons,make-up]": [[8.9, 16.8, 1, "41% Si 3p, 35% Br 4p"], [11.1, 18.8, 3, "99% Br 4p"], [11.4, 18.4, 3, "90% Br 4p"], [11.9, 15.9, 1, "86% Br 4p"], [12.4, 15.1, 1, "75% Br 4p, 22% Si 3p"], [13.3, 17.9, 2, "78% Br 4p"], [13.5, 15.2, 1, "45% Br 4p, 28% Si 3p"], [13.8, 15.2, 1, "41% Br 4p, 30% Si 3p"], [17.1, 12.2, 1, "37% Si 3s, 29% Br 4p"], [17.7, 11.8, 1, "43% Si 3s, 25% Br 4p"], [24.4, 13.7, 2, "87% Br 4s"], [25.0, 12.1, 2, "81% Br 4s"]], "BEB_cross_section_Å²": {"10 eV": 0.134, "12 eV": 0.688, "15 eV": 2.76, "20 eV": 5.99, "30 eV": 9.84, "50 eV": 12.2, "70 eV": 12.2, "100 eV": 11.3, "200 eV": 8.3, "500 eV": 4.59, "1000 eV": 2.71}, "its_peak": {"eV": 59, "Å²": 12.3}, "BEB_rate_coefficient_for_Maxwellian_electrons_m³_per_s": {"kT = 2 eV": 4.4e-16, "kT = 3 eV": 3.5e-15, "kT = 5 eV": 2.1e-14, "kT = 10 eV": 1e-13}, "agreement": "Its first level, at 8.92 eV, is 4% above ωB97M-V's vertical ionisation energy without its spin–orbit shift. Its peak is 9% above that on Hartree–Fock's levels, and its rate at kT = 3 eV is 13% above theirs."}, "in_ωB97M-V": {"dipole_moment_D": 0.95, "mean_polarisability_Å³": 10.9}, "atoms_in_ωB97X-D3(BJ)_Å": "Si 0.000 0.000 0.000; H 1.086 -0.795 -0.627; Br 0.687 2.089 0.156; Br -0.381 -0.831 2.006", "run_times": ["ωB97X-D3(BJ) relaxations of a neutral species, with its vibrations, and its single points in four functionals and with spin–orbit coupling, and its ions at that structure, its Hartree–Fock orbitals and its dipole in small fields, in PySCF (4 atoms): 275 s on 4 vCPUs (AMD EPYC).", "ωB97X-D3(BJ) single points of a neutral and its cation, with the neutral's Hartree–Fock orbitals and G0W0 levels, in PySCF (4 atoms): 40 s on 4 vCPUs (AMD EPYC)."]}